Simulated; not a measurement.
{"formula": "Ga2Cr4O9", "space_group": "P-3c1", "property": "relaxed structure and formation energy", "method": {"name": "r²SCAN+U (U = 1 eV on Cr)", "program": "dft", "known_error": "On oxides and halides with a U in our tests, it missed measured formation enthalpies by 0.03 eV per atom and volumes by 1% on average. Its competing phases and elements may have used any of our builds. Put on one zero, their energies agreed within 0.13 meV per atom in nine of ten, but about one magnetic run in fifty ended in another state."}, "notes": ["A learned potential took the relaxation's first steps, and DFT finished it. No distortion of lower symmetry was looked for, except any that an order of spins or orbitals brings, so the crystal may be unstable against one.", "The hull is built from a list of measured and predicted phases of these elements, in the same method. Most of those were relaxed by a learned potential and then loosely by DFT, which in a few left the potential's cell as it was.", "The energies of the metals with a U, and of O₂, F₂ and Cl₂, each have a shift that is fitted to measured formation enthalpies.", "A label such as Cr1 counts that element's sites, in the structure's order.", "The formation energy is relative to α-Ga, Cr's fitted energy and O₂'s fitted energy.", "Our list of phases has no other structure of this formula, so none was compared.", "In our tests on oxides, the gap in r²SCAN with a U missed measured ones by 0.5 eV on average, and was about as often too wide as too narrow.", "r²SCAN+U can choose the wrong magnetic order, or give one to a crystal that really has none."], "values": {"formation_energy_eV_per_atom": -2.291, "energy_above_hull_meV_per_atom": 17, "band_gap_eV": 2.83, "gap_is_direct": true, "least_direct_gap_eV": 2.83, "density_g_per_cm3": 5.6, "volume_Å3_per_atom": 9.71, "magnetic_order": "antiferromagnetic", "kind_of_order_is_decided_in_this_method": true, "net_moment_μB_per_formula_unit": 0.0, "dimensions_of_bonding": 3, "is_polar": false, "nearest_neighbours_Å": {"Ga–O": 1.94, "Cr–O": 1.96}, "neighbours": {"Ga": "6 O (3 at 1.94 and 3 at 2.05 Å) [GaO₆ octahedron, angles 79 to 101°]", "Cr1": "6 O (3 at 1.98 and 3 at 2.02 Å) [CrO₆ octahedron, angles 82 to 99°]", "Cr2": "6 O (3 at 1.96 and 3 at 2.04 Å) [CrO₆ octahedron, angles 81 to 100°]", "O1": "2 Cr at 1.96 Å and 2 Ga at 2.05 Å", "O2": "1 Ga at 1.94 Å and 3 Cr (1 at 1.98, 1 at 2.02 and 1 at 2.04 Å)"}, "shortest_distances_of_other_pairs_Å": {"Cr–Cr": 2.67, "Ga–Ga": 2.77, "Ga–Cr": 2.92}, "lowest_mixture_of_other_formulas": [{"formula": "Cr2O3", "space_group": "R-3c", "share_of_atoms": 0.667, "formation_energy_eV_per_atom": -2.375, "structure_is_from": "the Materials Project"}, {"formula": "Ga2O3", "space_group": "C2/m", "share_of_atoms": 0.333, "formation_energy_eV_per_atom": -2.176, "structure_is_from": "the Materials Project"}], "energy_above_that_mixture_meV_per_atom": 17}, "structure": {"cell": {"a": 4.985, "c": 13.543}, "sites": [["Ga", "4c", 0, 0, 0.1478], ["Cr", "4d", "1/3", "2/3", 0.0139], ["Cr", "4d", "1/3", "2/3", 0.3167], ["O", "6f", 0.3031, 0, 0.25], ["O", "12g", 0.0284, 0.3601, 0.9165]], "relaxed_in": "r²SCAN+U (U = 1 eV on Cr)", "before_relaxation": {"source": "a calculated one from the Alexandria database", "space_group": "P-3c1", "cell": {"a": 5.079, "c": 13.743}, "sites": [["Ga", "4c", 0, 0, 0.1473], ["Cr", "4d", "1/3", "2/3", 0.016], ["Cr", "4d", "1/3", "2/3", 0.3156], ["O", "6f", 0.3011, 0, 0.25], ["O", "12g", 0.0317, 0.3625, 0.9166]]}}, "notes_on_the_results": {"notes": ["Through its 6 O, Ga shares a face with 1 Ga, edges with 3 Cr, and corners with 9 Cr. Through its 6 O, Cr1 shares a face with 1 Cr, edges with 3 Cr, and corners with 6 Ga and 3 Cr (Cr–O–Cr 133°). Through its 6 O, Cr2 shares a face with 1 Cr, edges with 3 Ga, and corners with 3 Ga and 6 Cr (Cr–O–Cr 120 to 133°).", "Occupations of the d shells' natural orbitals, out of 1 for each spin, with U = 1 eV on Cr: Cr1, majority 0.98 × 3, 0.31 × 2 and minority 0.24 × 2, 0.10, 0.08 × 2; Cr2, majority 0.98 × 3, 0.32 × 2 and minority 0.23 × 2, 0.09, 0.08 × 2.", "The band gap is direct, at K."]}, "run_times": {"relaxation_and_ground_state": ["The learned potential PET-OMat, first guess at the structure, which DFT may not use (30 atoms): 7 s on 4 vCPUs (Intel Xeon).", "r²SCAN+U single point, 12 runs (30 atoms): from 12 s (50 k-points, light settings) to 31 s (50 k-points, spin-polarised, light settings) on 4 vCPUs (AMD EPYC), summing to 4.8 min.", "r²SCAN+U single point, 45 runs (spin-polarised): from 7 s (30 atoms, 50 k-points, light settings) to 23 s (60 atoms, 36 k-points, light settings) on 16 vCPUs (AMD EPYC), summing to 8.9 min.", "r²SCAN+U relaxation, 4 runs (30 atoms, spin-polarised): from 12 s (36 k-points, 6 steps) to 24 s (50 k-points, 5 steps) on 16 vCPUs (AMD EPYC), summing to 80 s.", "r²SCAN+U single point with band energies, 2 runs (30 atoms, 144 k-points, spin-polarised): 23 s (bands at 10 k-points) and 44 s (bands at 51 k-points) on 16 vCPUs (AMD EPYC).", "Together these used 3.4 vCPU-hours."]}}